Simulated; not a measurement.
{"formula": "ZnTe", "space_group": "F-43m", "property": "the band gap in LAK, TASK, mTASK or HLE17, semilocal stand-ins for a hybrid", "method": {"name": "a meta-GGA made for gaps, starting from the crystal as relaxed in r²SCAN+rVV10", "program": "VASP 6.6.1", "settings": {"functional": "LAK"}, "run_in": "LAK", "in_general": "Each meta-GGA is self-consistent on the ground state's structure and magnetic order, without spin–orbit coupling. In our tests against measured gaps, mean errors for s–p semiconductors and wide-gap insulators were: TASK +0.1 and −0.5 eV, mTASK +0.4 and +0.5, LAK −0.2 and −2.4, HLE17 −0.3 and −1.7, and r²SCAN −0.6 and −2.5. All were low for oxides with empty d shells, and TASK averaged −0.7 in oxides and fluorides. VASP gives the levels, and our own scripts find the band edges. Any check in GPAW calls Libxc through a wrapper of our own for LAK and HLE17, and makes some of its PAW files afresh."}, "structure": {"cell": {"a": 6.082}, "sites": [["Zn", "4a", 0, 0, 0], ["Te", "4c", 0.25, 0.25, 0.25]], "relaxed_in": "r²SCAN+rVV10", "starting_structure": "a measured one from the Crystallography Open Database"}, "values": {"band_gap_in_LAK_in_eV": 2.13, "excess_of_the_least_direct_gap_over_the_band_gap_in_LAK_in_eV": 0}, "notes_on_the_results": {"notes": ["Band gap in LAK, by VASP, on the structure that r²SCAN+rVV10 gave: 2.13 eV, direct, at Γ.", "Band gap in r²SCAN+rVV10 itself, by our DFT code in the ground state: 1.83 eV, direct, at Γ."]}, "run_times": {"this_calculation": ["VASP, LAK ground state and band-edge search (2 atoms, 6×6×6 k-mesh): 32 s on 16 vCPUs (AMD EPYC)."]}}